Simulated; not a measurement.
{"formula": "Mg2Pd5Zn", "space_group": "Pbam", "property": "plasma frequency and Fermi velocity", "method": {"name": "r²SCAN", "program": "The DFT code and BoltzTraP2 26.3.1", "known_error": "In our tests on 28 metals, its plasma frequencies missed the measured ones by 13% in the median and were mostly too high, most of all in the magnets Fe and FeSn, at 1.7 and 2.6 times the measured."}, "notes": ["BoltzTraP2 interpolated the bands from 2608 irreducible k-points. The sums over the Fermi surface are at 300 K, without spin–orbit coupling. The plasma frequency is Drude's, unscreened. All electrons are taken to have one mean free path λ, which isn't calculated. Correlations that make electrons heavier are left out."], "values": {"plasma_frequency_eV": 4.32, "rms_fermi_velocity_1e5_m_per_s": 6.29, "resistivity_times_mean_free_path_1e-16_ohm_m2": 17.8, "lowest_plasma_frequency_eV": 3.7, "highest_plasma_frequency_eV": 4.78, "resistivity_times_mean_free_path_along_best_axis_1e-16_ohm_m2": 15.9, "resistivity_times_mean_free_path_along_worst_axis_1e-16_ohm_m2": 22.9}, "structure": {"cell": {"a": 5.417, "b": 10.578, "c": 4.164}, "sites": [["Mg", "4g", 0.1687, 0.1379, 0], ["Pd", "2b", 0, 0, 0.5], ["Pd", "4g", 0.1786, 0.3914, 0], ["Pd", "4h", 0.0944, 0.7404, 0.5], ["Zn", "2d", 0, 0.5, 0.5]], "relaxed_in": "r²SCAN", "starting_structure": "a calculated one from the Alexandria database"}, "ground_state": {"method": "r²SCAN", "program": "dft", "energy_above_hull_meV_per_atom": 0, "magnetic_order": "none"}, "notes_on_the_results": {"notes": ["The plasma frequency is 4.78 eV along c, 4.41 along a and 3.70 along b, with a root mean square of 4.32. On their own k-mesh, these sums have 0.27 states per eV and atom at the Fermi level.", "The resistivity times λ is 15.9 × 10⁻¹⁶ Ω m² along c, 16.3 along a and 22.9 along b, with a harmonic mean of 17.8."]}, "run_times": {"this_property": ["r²SCAN single point with band energies, 13 runs (16 atoms, 192 k-points): from 12 s (bands at 64 k-points) to 69 s (bands at 320 k-points) on 16 vCPUs, summing to 7.6 min.", "BoltzTraP2, band interpolation and Boltzmann transport, 5 runs (16 atoms, 9 bands): from 5 s (64 irreducible k-points) to 44 s (2,608 irreducible k-points) on 4 vCPUs (AMD EPYC), summing to 68 s.", "Together these used 2.1 vCPU-hours."]}}